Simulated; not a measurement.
{"formula": "RbAgMgSe2", "space_group": "Cmme", "property": "spin–orbit splittings at the band edges", "method": {"name": "r²SCAN with spin–orbit coupling", "program": "dft", "known_error": "In our tests on 11 semiconductors with no atom heavier than tellurium, r²SCAN's split-off energies were typically 5% under the measured ones (in Carrier and Wei, arXiv:cond-mat/0403409), while its gaps are usually too narrow, and its spin splittings have had only one test against measurement (Sakano et al., arXiv:1205.3005)."}, "notes": ["The bands, and so the gap, were made self-consistent with spin–orbit coupling, with no atom moved.", "The crystal has an inversion, which with time reversal keeps every level twofold, so no band's spins are split.", "The remaining notes are on the crystal's structure and ground state.", "r²SCAN+rVV10 puts Cu's and Ag's filled d levels too high, so such a compound's gap is typically 0.6 to 1.1 eV too narrow, and can close."], "structure": {"cell": {"a": 6.257, "b": 14.265, "c": 6.259}, "sites": [["Rb", "4g", 0, 0.25, 0.2275], ["Ag", "4c", 0, 0, 0], ["Mg", "4b", 0.25, 0, 0.5], ["Se", "8m", 0, 0.1143, 0.7035]], "relaxed_in": "r²SCAN+rVV10", "starting_structure": "a calculated one from the Alexandria database"}, "values": {"r²SCAN_gap_without_the_coupling_eV": 2.4, "r²SCAN_gap_with_the_coupling_eV": 2.4, "valence_top_at": "Γ", "conduction_bottom_at": "Γ", "valence_spin_splitting_meV": 0, "valence_spin_splitting_coefficient_α_eV_Å": 0, "conduction_spin_splitting_meV": 0, "conduction_spin_splitting_coefficient_α_eV_Å": 0}, "ground_state": {"method": "r²SCAN+rVV10", "program": "dft", "energy_above_hull_meV_per_atom": 19, "magnetic_order": "none"}, "notes_on_the_results": {"notes": ["Without the coupling, neither edge is a threefold level that lies clear of the other bands, so no split-off energy is given."]}, "run_times": {"this_property": ["r²SCAN single point, 2 runs (10 atoms): 12 s (36 k-points) and 35 s (144 k-points) on 4 vCPUs (Intel Xeon).", "r²SCAN single point with band energies, 2 runs (10 atoms, 36 k-points): 17 s (bands at 4 k-points) and 43 s (bands at 63 k-points) on 4 vCPUs (Intel Xeon).", "r²SCAN+SOC single point with band energies (10 atoms, 36 k-points, with a search for the band edges over many further k-points): 20 s on 16 vCPUs (Intel Xeon).", "Together these used 12 vCPU-minutes."]}}